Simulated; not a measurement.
{"title": "Diffusion of Cd through NiSi, by Si vacancies", "series": ["Cd in silicides, on a non-metal's site", "Guests in NiSi, on the Si site"], "method": "Plane-wave PAW DFT in our DFT code, in a neutral periodic cell of the ideal crystal, of fixed size, at 0 K, with no zero-point energy or spin–orbit coupling. The learned potential PET-MAD-S 1.6 proposed starting structures, and gives none of the values. r²SCAN relaxed them with quicker settings: a 2×2×2 k-mesh, a smearing of 0.2 eV, coarser grids, larger cores for a host's late metals, and plane waves that fade out around 390 eV. r²SCAN's energies are single points at those structures, on a 6×6×6 mesh (interpolated from a coarser one) with that cutoff at 510 eV and a search for lower electronic and magnetic states, and are extrapolated from a smearing of 0.1 eV to none. PBEsol, RPBE and optB86b-vdW gave single points on the coarse mesh, with spin only where r²SCAN has moments and with those structures stretched to each one's own lattice, and take r²SCAN's correction for the mesh.", "search": "The potential found 17 forms and tried 88 paths between them. r²SCAN then made 16 relaxations, screened the saddles that could matter by single points, and made 11 climbing-image elastic bands, from bent starts. No saddle's vibrations were calculated. The search allows one vacancy, within 4.8 Å of the guest, and at most one host atom on a wrong site, so it leaves out clusters of vacancies. This is diffusion through the perfect lattice, while in a real film grain boundaries are often much faster.", "definitions": "The migration barrier is the highest saddle of the lowest path found on which the guest can travel without end, over the defect's lowest form. The pair has to travel as a whole, so the vacancy must also get round the guest, or leave it and come back. A binding energy is positive where the two attract. The activation energies are the highest saddle over the lone guest on its site, with and without the cost of making the vacancy, and hold at low temperature while few guests are paired. But where a vacancy costs less than the binding energy, most guests on these sites are paired in equilibrium, so the one with equilibrium vacancies counts from the pair, and equals the migration barrier. Clusters aren't allowed for. A guest that prefers another sort of site has to pay that difference too. A removed host atom goes to a reservoir at either of two limits. Each is where the host meets that pure element (face-centred cubic Ni; diamond-cubic Si) or, if that comes first, where the other element's vacancies cost nothing. Each method has its own limits, which are named as in r²SCAN. These are outer bounds, which ignore antisites, the host's other compounds and any that the guest would form. A relaxation volume is by how much the defect would swell the crystal at a fixed shape (which the bulk modulus also assumes), and directions are on the conventional cell's three axes.", "known_errors": "Against measurements, the main method's activation energies with equilibrium vacancies, taken at a pure element's chemical potential or midway between the two and not at these records' narrower limits, were 51% off on average (2.25 eV, and at worst 101% too high, for Mo in MoSi₂) for 10 cases in TiC, ZrC, NbC, NiAl, MoSi₂, TiSi₂, CoSi₂ and TiN, and 9 were too high. That misses our mark for the values. The other functionals erred alike. The cell's size and the search's limits explain a part. The rest, which wasn't tested, is probably that real samples are off stoichiometry, and diffuse by clusters of defects or along boundaries. So diffusion in a real film may be many decades faster. The barrier wasn't checked apart from the other terms. In tests, a final mesh 1.6 times as dense moved 9 barriers by 0.01 eV on average (0.4% of their size, and 0.03 eV at most), and 21 vacancies' formation energies by 0.03 eV on average (1.4% of their size, and 0.13 eV at most). Cells of twice the size moved 14 barriers by 0.09 eV on average (3.0% of their size, and 0.39 eV at most), and 12 vacancies' formation energies by 0.07 eV on average (2.3% of their size, and 0.29 eV at most). VASP in our DFT code's place moved 7 barriers by 0.01 eV on average (0.3% of their size, and 0.02 eV at most), and 4 vacancies' formation energies by 0.01 eV on average (0.3% of their size, and 0.02 eV at most). The search can miss a lower path or form. Of 53 routes that a test searched again, twice as hard and with other potentials, 4 ended with a saddle or a resting form over 0.1 eV lower, and 2 with one that much higher, by up to 23% of the barrier. Binding energies are less sure in proportion. The denser mesh moved 7 of them by 0.03 eV on average (9% of their size, and 0.06 eV at most), and the larger cells moved 10 by 0.04 eV (10%, and 0.14 eV at most).", "doubts": ["Some of these results are doubtful; see the notes after them."], "host": {"name": "NiSi", "structure": "MnP type", "space_group": "Pnma (62)", "r²SCAN lattice constants, Å": [5.113, 3.343, 5.57], "r²SCAN bulk modulus, GPa": 182, "supercell": "96 sites, at least 11.14 Å from their images", "formation energy, eV per atom": {"r²SCAN": -0.47, "PBEsol": -0.59, "RPBE": -0.46, "optB86b-vdW": -0.49}, "r²SCAN mean Bader charges, e": {"Ni": -0.53, "Si": 0.53}, "r²SCAN chemical potentials, in eV from the pure elements'": {"Ni-rich": {"Ni": 0.0, "Si": -0.95}, "Si-rich": {"Ni": -0.95, "Si": 0.0}}}, "values": {"migration barrier, eV": {"r²SCAN": 1.5, "PBEsol": 1.56, "RPBE": 1.38, "optB86b-vdW": 1.48}, "vacancy's formation energy, eV": {"against pure Si": {"r²SCAN": 1.65, "PBEsol": 2.08, "RPBE": 1.49, "optB86b-vdW": 1.74}, "Ni-rich": {"r²SCAN": 0.7, "PBEsol": 0.9, "RPBE": 0.56, "optB86b-vdW": 0.76}, "Si-rich": {"r²SCAN": 1.65, "PBEsol": 2.08, "RPBE": 1.49, "optB86b-vdW": 1.74}}, "activation energy with equilibrium vacancies, eV": {"Ni-rich": {"r²SCAN": 2.14, "PBEsol": 2.43, "RPBE": 1.9, "optB86b-vdW": 2.24}, "Si-rich": {"r²SCAN": 3.09, "PBEsol": 3.61, "RPBE": 2.82, "optB86b-vdW": 3.22}}, "binding energy of the lowest pair, eV": {"r²SCAN": 0.05, "PBEsol": 0.03, "RPBE": 0.05, "optB86b-vdW": 0.0}, "activation energy at a fixed concentration of vacancies, eV": {"r²SCAN": 1.44, "PBEsol": 1.53, "RPBE": 1.33, "optB86b-vdW": 1.48}, "r²SCAN binding energy of a pair 4.6 Å apart, eV": -0.03, "the path's highest hop that moves the guest": {"in which": "the guest moves 2.16 Å", "its top over the lowest pair, eV": {"r²SCAN": 0.33, "PBEsol": 0.33, "RPBE": 0.28, "optB86b-vdW": 0.34}}, "directions": "That barrier is for travel along [0 1 0] or any equivalent. A vacancy that goes further than 4.8 Å from the guest wasn't tried, and might open more directions at that barrier.", "migration barrier in all three dimensions (an upper bound), eV": {"r²SCAN": 1.77, "PBEsol": 1.9, "RPBE": 1.62, "optB86b-vdW": 1.74}, "agreement": "r²SCAN, PBEsol, RPBE and optB86b-vdW put the migration barrier from 1.38 to 1.56 eV, a spread of 12% of r²SCAN's value."}, "rates": {"about": "Each is log₁₀ of a rate in s⁻¹, as ν exp(−E/kT) with that functional's energy. ν is 4.9 THz, the frequency in a sine-shaped well of the limiting hop's r²SCAN height, length and mass. That leaves out the entropy and the number of equivalent hops, which can add two or more decades, and an error of 0.1 eV is 0.75 decades at 400 °C.", "one pair's passages over the highest saddle": {"100 °C": {"r²SCAN": -7.5, "PBEsol": -8.4, "RPBE": -6.0, "optB86b-vdW": -7.2}, "400 °C": {"r²SCAN": 1.5, "PBEsol": 1.0, "RPBE": 2.3, "optB86b-vdW": 1.6}, "800 °C": {"r²SCAN": 5.7, "PBEsol": 5.4, "RPBE": 6.2, "optB86b-vdW": 5.8}}}, "the lowest form, in r²SCAN": {"form": "The guest is on a site of Si, 0.26 Å from its centre. Empty site: Si (2.4 Å from the guest).", "guest's nearest atoms' distances, Å": {"Ni": [2.44, 2.51, 2.52, 2.53, 2.58, 2.71], "Si": [2.66, 2.96, 3.04]}, "guest's Bader charge, e": 0.34, "guest's Bader volume, Å³": 15.9, "guest's moment, μB": 0.0, "relaxation volume, Å³": 2.6, "atoms around the guest (x y z from it, Å)": "Ni 0.86 -1.69 -1.54; Ni 0.68 0.32 2.40; Ni -1.93 0.23 1.62; Ni -1.84 -1.61 -0.65; Ni 0.87 2.02 -1.34; Si 1.66 1.86 0.94; Ni -1.80 1.93 -0.61; Si 2.32 0.17 -1.82; Si -0.07 -3.04 0.03; Si -0.84 -1.42 2.76; Si -2.69 0.18 -1.82; Si -0.90 -1.50 -2.83; Si -0.87 1.90 -2.77; Ni 0.71 0.22 -3.41"}, "the highest saddle, in r²SCAN": {"on a hop in which": "an atom of Si moves 3.3 Å", "that atom's nearest atoms' distances, Å": {"Ni": [2.14, 2.17, 2.19, 2.31], "Si": [2.3, 2.51]}, "guest's nearest atoms' distances, Å": {"Ni": [2.45, 2.52, 2.53, 2.53, 2.58, 2.72], "Si": [2.68, 2.98, 3.05]}, "guest's Bader charge, e": 0.35, "guest's Bader volume, Å³": 15.9, "guest's moment, μB": 0.0, "relaxation volume, Å³": 7.3, "atoms around the guest (x y z from it, Å)": "Ni 0.87 -1.68 -1.55; Ni 0.66 0.43 2.39; Ni -1.94 0.26 1.60; Ni -1.81 -1.63 -0.68; Ni 0.88 2.00 -1.36; Si 1.70 1.86 0.90; Ni -1.80 1.93 -0.63; Si 2.33 0.16 -1.86; Si -0.05 -3.05 0.00; Si -0.88 -1.40 2.73; Si -2.65 0.18 -1.84; Si -0.89 -1.51 -2.87; Si -0.86 1.90 -2.79; Si -0.17 3.49 0.00"}, "path": {"about": "Energies here are r²SCAN's with the quicker settings, over form A, which is the lowest with the final ones. These hops can be repeated without end, and each round advances the guest by 1.67 Å along [0 1 0] on average.", "forms": {"A": {"energy, eV": 0.0, "form": "The guest is on a site of Si, 0.26 Å from its centre. Empty site: Si (2.4 Å from the guest)."}, "B": {"energy, eV": 0.14, "form": "The guest is on a site of Si, 0.07 Å from its centre. Empty site: Si (4.6 Å from the guest)."}}, "hops": [{"from": "A", "to": "B", "in which": "an atom of Si moves 3.3 Å", "top, eV": 1.5}, {"from": "B", "to": "A", "in which": "an atom of Si moves 3.3 Å", "top, eV": 1.5}, {"from": "A", "to": "A", "in which": "the guest moves 2.16 Å", "top, eV": 0.32}]}, "notes_on_the_results": {"doubts": ["A host atom's hop limits the path, and atoms can take wrong sites well under its top. Cycles with two host atoms on wrong sites weren't tried, so the barrier is an upper bound."]}, "run_times": ["r²SCAN relaxation of the perfect supercell, in our DFT code (96 atoms): 26 s on 16 vCPUs (AMD EPYC).", "r²SCAN single points at the full cutoff, on the fine mesh with a search for lower electronic states, and on the coarse mesh, in our DFT code, 2 runs (95 to 96 atoms): 748 to 934 s each on 16 vCPUs (AMD EPYC).", "single points in PBEsol, RPBE, optB86b-vdW, in our DFT code, 2 runs (95 to 96 atoms): 66 to 81 s each on 8 vCPUs (AMD EPYC).", "relaxations of a reference crystal or molecule in each functional, in our DFT code, 8 runs (1 to 8 atoms): 6 to 66 s each on 8 vCPUs (AMD EPYC).", "a search for forms and paths with the learned potential PET-MAD-S 1.6, which only proposes structures (95 atoms): 798 s on 8 vCPUs (AMD EPYC).", "a stretch of the search for the lowest path, which is many r²SCAN relaxations and elastic bands, in our DFT code (95 atoms): 189 s on one H100.", "r²SCAN single points at the full cutoff, on the fine mesh with a search for lower electronic states, and on the coarse mesh, in our DFT code, 10 runs (95 to 96 atoms): 35 to 45 s each on one H100.", "single points in PBEsol, RPBE, optB86b-vdW, in our DFT code, 2 runs (95 to 96 atoms): 13 to 43 s each on one H100.", "a search for single sites' forms with the learned potential PET-MAD-S 1.6, which only proposes structures, 2 runs (95 to 96 atoms): 78 to 268 s each on 4 vCPUs (AMD EPYC, Intel Xeon).", "r²SCAN relaxations of one site, in our DFT code, 2 runs (95 to 96 atoms): 47 to 129 s each on 8 vCPUs (AMD EPYC, AMD EPYC 9755)."]}